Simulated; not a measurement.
{"series": "Capture at the levels of Sr_Hf–Ta_Hf in monoclinic HfO₂", "what_changes": "the charge", "about": "These values are gathered from the members' own records, and the series may have further members that aren't given here. A pair of members is compared in the methods that have both. The methods disagree on it if two put it in opposite orders, each by more than any stated margin, and it's otherwise too close to tell if one is within that margin. Signs are counted likewise. A percentage is null where the mean size is within the margin. Agreement between methods doesn't show that they're right.", "quantities": [{"quantity": "the level above the valence band, in eV", "methods_and_checks": ["DFT, in supercells of 120 to 224 sites, with the screened hybrid HSE06, r²SCAN with 1/ε∞ of exact exchange (DD-r²SCAN), the middle-range hybrid HISS and plain r²SCAN. Each has its own band edges and its own curves, along the line between the two charges' minima. A small v is a vacancy. HSE06's levels passed their lab check, missing 55 measured ones, mostly in Si, Ge and GaN, by 0.13 eV on average (10% of the gap), while HISS's and r²SCAN's failed it. HSE06's differences within a host missed by 0.14 eV, nearly their own mean size, its only three in oxides were about 0.4 eV too shallow, and no gate oxide or silicon nitride was checked."], "members": [{"member": "(+1/0)", "note": "0 is never the stable charge. Its own record has further notes. Its +1 is a form that was reached from a neighbouring charge, 0.37 eV (6% of the gap) under the search's, and other members may have such a form uncounted.", "HSE06": 1.01, "DD-r²SCAN": 1.3, "HISS": 1.59, "r²SCAN": 0.02}, {"member": "(0/-1)", "note": "0 is never the stable charge. Its own record has further notes.", "HSE06": 0.97, "DD-r²SCAN": 1.42, "HISS": 1.43, "r²SCAN": 0.32}, {"member": "(-1/-2)", "HSE06": 5.02, "DD-r²SCAN": 5.42, "HISS": 5.57, "r²SCAN": 4.27}, {"member": "(-2/-3)", "note": "Its own record has further notes. It's outside the gap in r²SCAN.", "HSE06": 5.66, "DD-r²SCAN": 6.08, "HISS": 6.36, "r²SCAN": 4.78}], "agreement": {"margin": 0.03, "all methods": {"on_each_member's_sign": {"disagree": 0}, "on_each_pair's_order": {"agree": 5}}, "DD-r²SCAN against HSE06": {"on_each_member's_sign": {"agree": 4, "disagree": 0}, "on_each_pair's_order": {"agree": 5}, "mean_difference": 0.39, "mean_absolute_difference_as_percent_of_the_mean_size": 12.3, "mean_absolute_difference_in_changes_between_members_as_percent_of_their_mean_size": 2.8}, "HISS against HSE06": {"on_each_member's_sign": {"agree": 4, "disagree": 0}, "on_each_pair's_order": {"agree": 6, "disagree": 0}, "mean_difference": 0.573, "mean_absolute_difference_as_percent_of_the_mean_size": 18.1, "mean_absolute_difference_in_changes_between_members_as_percent_of_their_mean_size": 4.1}, "r²SCAN against HSE06": {"on_each_member's_sign": {"disagree": 0}, "on_each_pair's_order": {"agree": 5}, "mean_difference": -0.817, "mean_absolute_difference_as_percent_of_the_mean_size": 25.8, "mean_absolute_difference_in_changes_between_members_as_percent_of_their_mean_size": 6.4}}}, {"quantity": "the mean of the two charges' relaxation energies, in eV", "methods_and_checks": ["DFT, in supercells of 120 to 224 sites, with the screened hybrid HSE06, r²SCAN with 1/ε∞ of exact exchange (DD-r²SCAN), the middle-range hybrid HISS and plain r²SCAN. Each has its own band edges and its own curves, along the line between the two charges' minima. A small v is a vacancy. These missed their lab check: 20 in HSE06, mostly in GaN, were too large by 0.17 eV on average (53% of their mean), as an offset and not a factor, though changes within a host were good to 28%."], "members": [{"member": "(+1/0)", "note": "0 is never the stable charge. Its own record has further notes. Its +1 is a form that was reached from a neighbouring charge, 0.37 eV (6% of the gap) under the search's, and other members may have such a form uncounted. HSE06's, DD-r²SCAN's and HISS's rest on an extended curve. In HSE06 and r²SCAN the relaxation energy of Sr_Hf–Ta_Hf(+1) is from a calculated point that the curves leave out, where the carrier has partly spread.", "HSE06": 3.16, "DD-r²SCAN": 3.41, "HISS": 3.87}, {"member": "(0/-1)", "note": "0 is never the stable charge. Its own record has further notes. HSE06's, DD-r²SCAN's and r²SCAN's rest on an extended curve.", "HSE06": 1.47, "DD-r²SCAN": 1.55, "HISS": 1.61}, {"member": "(-1/-2)", "note": "r²SCAN's rests on an extended curve.", "HSE06": 0.89, "DD-r²SCAN": 0.95, "HISS": 0.99, "r²SCAN": 0.77}, {"member": "(-2/-3)", "note": "Its own record has further notes. r²SCAN's rests on an extended curve.", "HSE06": 0.76, "DD-r²SCAN": 0.83, "HISS": 0.87, "r²SCAN": 0.66}]}, {"quantity": "the classical barrier to capturing an electron, in eV, where the level is in the gap and the curves give one under 2.5", "methods_and_checks": ["DFT, in supercells of 120 to 224 sites, with the screened hybrid HSE06, r²SCAN with 1/ε∞ of exact exchange (DD-r²SCAN), the middle-range hybrid HISS and plain r²SCAN. Each has its own band edges and its own curves, along the line between the two charges' minima. A small v is a vacancy. These missed their lab check: half of 16 in HSE06 were 0.12 to 2.3 eV where the measured activation energy is under 0.09, so a high one doesn't show that the real capture is slow."], "members": [{"member": "(+1/0)", "note": "0 is never the stable charge. Its own record has further notes. Its +1 is a form that was reached from a neighbouring charge, 0.37 eV (6% of the gap) under the search's, and other members may have such a form uncounted. HSE06's, DD-r²SCAN's, HISS's and r²SCAN's rest on an extended curve.", "HSE06": 0.01, "DD-r²SCAN": 0.06, "HISS": 0.01, "r²SCAN": 0.03}, {"member": "(0/-1)", "note": "0 is never the stable charge. Its own record has further notes."}, {"member": "(-1/-2)", "note": "DD-r²SCAN's rests on an extended curve.", "HSE06": 0.01, "DD-r²SCAN": 0.02, "HISS": 0.0, "r²SCAN": 0.06}, {"member": "(-2/-3)", "note": "Its own record has further notes.", "DD-r²SCAN": 0.03}]}, {"quantity": "the classical barrier to capturing a hole, in eV, where the level is in the gap and the curves give one under 2.5", "methods_and_checks": ["DFT, in supercells of 120 to 224 sites, with the screened hybrid HSE06, r²SCAN with 1/ε∞ of exact exchange (DD-r²SCAN), the middle-range hybrid HISS and plain r²SCAN. Each has its own band edges and its own curves, along the line between the two charges' minima. A small v is a vacancy. These missed their lab check: half of 16 in HSE06 were 0.12 to 2.3 eV where the measured activation energy is under 0.09, so a high one doesn't show that the real capture is slow."], "members": [{"member": "(+1/0)", "note": "0 is never the stable charge. Its own record has further notes. Its +1 is a form that was reached from a neighbouring charge, 0.37 eV (6% of the gap) under the search's, and other members may have such a form uncounted."}, {"member": "(0/-1)", "note": "0 is never the stable charge. Its own record has further notes. HSE06's, DD-r²SCAN's and r²SCAN's rest on an extended curve.", "HSE06": 0.02, "DD-r²SCAN": 0.0, "HISS": 0.0}, {"member": "(-1/-2)", "note": "HSE06's is over 2.5."}, {"member": "(-2/-3)", "note": "Its own record has further notes. HSE06's is over 2.5."}]}]}